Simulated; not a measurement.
{"formula": "Zn3InSb3", "space_group": "R-3", "property": "Mössbauer parameters", "of": {"nucleus": "121Sb"}, "method": {"name": "r²SCAN+rVV10", "program": "dft", "known_error": "In our tests its isomer shifts missed 16 measured ones by 0.5 mm/s on average, and its quadrupole couplings missed 83 measured ones of various elements, three of them Sb's, by 10% in the median."}, "notes": ["The parameters are for atoms at rest. Velocities are for the γ ray of 37.13 keV. The coupling is eQVzz, for the ground level's tabulated quadrupole moment Q of −543 mb (Stone, IAEA, INDC(NDS)-0833, 2021).", "The isomer shift is against InSb, from the density at the nucleus by a straight line that is fitted to the measured shifts of 16 sites. In our tests that line put InSb itself at +0.47 mm/s, and not at zero. How well it ranks similar crystals hasn't been tested.", "Spin–orbit coupling is left out, which can move the gradients at and beside In and Sb. In our tests it moved some heavy elements' by next to nothing, and Bi's in Bi₂Se₃ by over half.", "Where the asymmetry is near 1, the signs and Vzz's axis say little."], "caution": "Some of these results are doubtful; see the notes after them.", "values": {"sites": {"Sb": {"isomer_shift_mm_per_s": -0.4, "quadrupole_coupling_mm_per_s": 1.16, "Vzz_1e21_V_per_m2": -2.65, "asymmetry": 0.81, "Vzz_axis": "at 16° to its shortest bond (to Zn)"}}}, "structure": {"cell": {"a": 7.374, "c": 22.374}, "sites": [["Zn", "18f", 0.0047, 0.327, 0.4643], ["In", "6c", 0, 0, 0.3356], ["Sb", "18f", 0.0034, 0.3429, 0.5858]], "relaxed_in": "r²SCAN+rVV10", "starting_structure": "a calculated one from the Alexandria database"}, "ground_state": {"method": "r²SCAN+rVV10", "program": "dft", "energy_above_hull_meV_per_atom": 91, "magnetic_order": "none"}, "notes_on_the_results": {"notes": ["At Sb, a coarser mesh of k-points changes the quadrupole coupling by 0.09 mm/s.", "By Löwdin's projections, Sb's valence shell holds 1.73 s and 4.06 p electrons, of which the p orbital along the axis of Vzz holds 1.39 electrons, and the two across it 1.33 each on average. These counts move charge from anions to cations, so they compare only between sites with like neighbours, and to about 0.03 electron. In our tests an imbalance of under 0.2 electron followed the gradient poorly. In a few test crystals an s electron was worth about −19 mm/s of shift, and a p electron +1."]}, "run_times": {"this_property": ["r²SCAN+rVV10 single point with electric field gradients, 2 runs (14 atoms): 19 s (320 k-points) and 41 s (648 k-points) on 16 vCPUs (Intel Xeon).", "r²SCAN+rVV10 single point (14 atoms, 320 k-points): 52 s on 16 vCPUs (Intel Xeon).", "Together these used 30 vCPU-minutes."]}}